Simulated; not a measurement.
{"formula": "RhSbSe", "space_group": "P2_13", "property": "point defect", "of": {"defect": "I on Se's site"}, "method": {"name": "HSE06 supercell at one k-point, with the atoms held where r²SCAN left them after a search in PBEsol, and corrected for its size", "program": "VASP 6.6.1, with our DFT code for the band gap and the permittivities, and pydefect 0.10.1 for the correction", "known_error": "Twenty donors' levels were 0.13 eV from measured ones on average, but the eight deeper than 0.1 eV were 0.3 off and the worst 1.2."}, "notes": ["Charges from +1 to −1 were calculated, in a supercell of 48 atoms whose images lie 10.8 Å apart. There, at one mean-value k-point, away from Γ, VASP relaxed ten defect structures with PBEsol, and then, with r²SCAN, the best at each charge that the defect held. A relaxation stops, often at its first step in the second functional, once it is predicted to gain under 4 meV more in the first or 8 meV in the second, and that gain is counted. One that runs out of steps may have up to 50 meV left. The size correction (after Kumagai and Oba) uses a static permittivity of 25.", "Only the nearest neighbours are listed, so longer bonds may be left out.", "A shallow level's depth isn't the hybrid's own, since the model takes its mass and permittivity from the study in r²SCAN."], "caution": "Some of these results are doubtful; see the notes after them.", "structure": {"cell": {"a": 6.224}, "sites": [["Rh", "4a", 0.2539, 0.2539, 0.2539], ["Sb", "4a", 0.6271, 0.6271, 0.6271], ["Se", "4a", 0.8713, 0.8713, 0.8713]], "relaxed_in": "r²SCAN", "starting_structure": "a calculated one from the Materials Project"}, "values": {"host_band_gap_eV": 1.19, "stable_charges": [1, 0], "further_charges_may_be_stable": true, "transition_levels": [{"charges": "+1/0", "above_valence_band_eV": 1.14, "below_conduction_band_eV": 0.05, "kind": "shallow donor"}]}, "ground_state": {"method": "r²SCAN", "program": "our DFT code", "energy_above_hull_meV_per_atom": 0, "magnetic_order": "none"}, "notes_on_the_results": {"notes": ["VASP then ran HSE06 on two of the defect's structures and on the perfect cell, with the atoms held. Those are the states that were stable in r²SCAN or might become so, and the hybrid hasn't tested any other charge. The valence-band top is the perfect cell's highest level, moved by r²SCAN's step from its k-point to the true top, and the gap of 1.2 eV is HSE06's by our DFT code. These values leave out spin–orbit coupling, which narrows the ground state's gap by 0.05 eV.", "As the Fermi level rises through the gap, the defect's charge goes from +1 to 0. (+1/0) is shallow: no deeper state of its electron was found, and a hydrogen-like model with a calculated band mass of 2.3 free-electron masses binds it by roughly 0.051 eV. No negative state was found to be stable in the gap.", "Counting from the valence-band top, the study from r²SCAN's energies, in the same gap, has (+1/0) shallow, about 0.051 eV from the conduction-band bottom by a hydrogen-like model.", "At a charge of +1, it has 3 Rh at 2.63 Å and 1 Sb at 2.85 Å, where Se had 3 Rh at 2.57 Å and 1 Sb at 2.63 Å.", "In HSE06 some of the charge is in a band at a charge of 0, so that state is left out.", "This method can miss carriers that trap themselves on low-spin Co in its oxides, so it may miss one on Rh here, and a shallow level may in truth be deep. At a charge of −1 the extra electrons spread widely from each of the search's usual starting structures that settled in PBEsol, whose conduction band lies too low. So four distorted starting structures were relaxed again at a k-point where that band lies 0.12 eV higher. None gave a settled structure with those electrons localised in the gap. A DX centre isn't ruled out.", "These further numbers aren't settled. A state at a charge of 0 isn't counted, since some of the charge is in a band. If it is counted, then by HSE06's own states, at +1 and 0, (+1/0) lies 0.11 eV below the conduction-band bottom. The energy of so spread an electron depends on the cell. At its one k-point, the perfect crystal's lowest empty level lies 0.15 eV above the conduction-band bottom, and the electron gains up to 0.14 eV by exchange with itself.", "The remaining notes are on the crystal's structure and ground state.", "Without spin–orbit coupling, a narrow gap in r²SCAN of a compound of Sb, Te, Hg or Tl can be too wide as well as too narrow."]}, "run_times": {"this_property": ["Our DFT code, HSE06 single point with band energies (12 atoms, 54 k-points, bands at 5 k-points): 1.7 min on 16 vCPUs (AMD EPYC).", "Our DFT code, HSE06 single point (12 atoms, 54 k-points): 33 s on 16 vCPUs (AMD EPYC).", "Our DFT code, r²SCAN single point with band energies (12 atoms, 5×5×5 k-mesh, bands at 4 k-points): 10 s on 4 vCPUs (AMD EPYC).", "Our DFT code, r²SCAN DFPT Γ-point phonons, permittivity and Born charges with their ground state (12 atoms, 5×5×5 k-mesh, further k-points of its own for the field's response): 73 s on 16 vCPUs (AMD EPYC).", "pydefect, finite-size charge corrections, 10 runs: 2 s each on 4 vCPUs, summing to 20 s.", "Its runs, timed or not, include those on the perfect crystal, and the semilocal search for the defect's structures."]}}